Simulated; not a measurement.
{"formula": "PtSc4Se2S", "space_group": "P2/m", "property": "optical response and colour of a metal", "method": {"name": "r²SCAN", "program": "dft", "known_error": "In our tests on 21 metals, its reflectance near 633 nm missed the measured one by 4 percentage points in the median, but by 19 to 28 in copper, TiN and AuAl₂, and in an earlier test by 38 in VN."}, "notes": ["The spectrum is that of independent particles, without local fields or spin–orbit coupling. The free electrons' damping isn't calculated, but taken as 0.1 eV. The transitions between bands are smeared by 0.1 eV, and their lifetimes, which would smooth peaks and dips, are left out.", "A reflectance is a flat surface's at normal incidence, and the colour is that of its mirror reflection in daylight. They and ε are means over polarisations. The film is free-standing and has that mean ε, and the sunlight is AM1.5G. The sphere is far smaller than the wavelength, and a value for a range is a mean over photon energy. The dip is the lowest clear local minimum from 390 to 750 nm, and its place is only rough.", "The lowest plasmon is taken as the first energy at which ε₁ rises through zero with an ε₂ under 2, or under 5 if that zero is sharp. The strongest peak of energy loss can lie far higher. Over 8 eV ε₁ often grazes zero, so the plasmon can be many eV wide, and another zero could have counted. Its energy hasn't been tested against measurement."], "values": {"unscreened_plasma_energy_of_free_electrons_eV": 2.9, "least_unscreened_plasma_energy_over_polarisations_eV": 2.68, "polarisation_of_plasmon_and_onset": "in the direction in which the crystal conducts best", "lowest_plasmon_eV": 16.58, "interband_onset_eV": null, "reflectance_percent": {"450 nm": 26, "550 nm": 36, "633 nm": 37, "650 nm": 37}, "permittivity_at_633_nm": {"ε1": 2.8, "ε2": 9.3}, "dip_in_reflectance": {"wavelength_nm": 410, "reflectance_percent": 21}, "interband_ε2": {"0.5 eV": 50, "0.75 eV": 25, "1 eV": 12, "1.25 eV": 9.0, "1.5 eV": 8.6, "2 eV": 9.1, "3 eV": 4.1, "5 eV": 10}, "colour_CIELAB": {"L*": 66, "a*": -3, "b*": 12, "C*": 12}, "sunlight_absorbed_by_an_opaque_piece_percent": 57, "daylight_through_a_10_nm_film_percent": 46, "width_of_hyperbolic_range_eV": 0.0, "absorption_of_a_small_sphere_in_water_um2_per_um3": {"400 to 700 nm": 20, "700 to 1350 nm": 12}, "mean_interband_ε2_from_800_to_2500_nm": 18}, "structure": {"cell": {"a": 6.697, "b": 3.768, "c": 6.711, "beta": 109.24}, "sites": [["Pt", "1a", 0, 0, 0], ["Sc", "2m", 0.233, 0, 0.7454], ["Sc", "2n", 0.2301, 0.5, 0.2392], ["Se", "1e", 0.5, 0.5, 0], ["Se", "1g", 0.5, 0, 0.5], ["S", "1f", 0, 0.5, 0.5]], "relaxed_in": "r²SCAN", "starting_structure": "a calculated one from the Alexandria database"}, "ground_state": {"method": "r²SCAN", "program": "dft", "energy_above_hull_meV_per_atom": 74, "magnetic_order": "none"}, "notes_on_the_results": {"notes": ["The free electrons' plasma energy is 2.90 eV (3.2 at 48° from a, 2.8 along b and 2.7 at 29° from c). The plasmon is given for light polarised in the direction in which the crystal conducts best. That polarisation's ε₁ first rises through zero at 1.42 eV, but with an ε₂ of 8.3 that is too damped to count as a plasmon. The lowest zero that is sharp, or has little loss, is the plasmon at 16.58 eV.", "Up to 8 eV, the mean ε₂ of the transitions between bands has a local peak of 10 at 5.2 eV. For light polarised in the direction in which the crystal conducts best, the ε₂ of the transitions between bands is already over 1 at 0.3 eV, the lowest energy that is looked at, so no onset is given. A clear window, in which it stays under 1 just above the plasmon, is looked for only where the plasmon lies under 5 eV.", "At 633 nm, depending on the polarisation, the reflectance runs from 36 to 39%, a contrast of 3 points.", "Between 0.5 and 5 eV, a small sphere of it in water absorbs with its most prominent peak at 2.68 eV, where its cross-section for each volume is 25 μm² per μm³ and ε is 1.6 + 6.1i for the polarisation that absorbs most. By 5 eV that cross-section has risen further, to 36. The sphere's plasmon needs ε₁ near −3.5 and a small ε₂.", "From 1.16 eV to 1.75 eV, ε₁ is negative for one polarisation and positive for another, and that is the widest of several such stretches. But to count as hyperbolic it has to be larger in size than ε₂ in both, and no such range is 0.05 eV wide. Within that stretch it comes nearest at 1.34 eV, where ε is −6.4 + 12i along b and 3.9 + 7.2i at 29° from c."]}, "run_times": {"this_property": ["r²SCAN single point with independent-particle optics (8 atoms, 384 k-points, 192-point k-mesh for the optics, 123 bands, k·p interpolation between the k-points): 61 s on 4 vCPUs (AMD EPYC)."]}}